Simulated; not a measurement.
{"formula": "SrC2", "space_group": "I4/mmm", "property": "relaxed structure and ground state", "method": {"name": "revPBE+D3", "program": "dft", "in_general": "The crystal is relaxed with density functional theory in a plane-wave PAW code, using revPBE+D3, with spin. That is revPBE, a GGA functional, with the D3(BJ) correction for dispersion forces. DFT starts from a learned potential's guess (PET-MAD or PET-OMat) where that lies near the starting structure, and from the starting structure too where the guess goes far. A few collinear magnetic orders are tried wherever a moment survives, and the relaxation keeps the starting symmetry unless such an order lowers it. All this is at 0 K, for perfectly ordered crystals, without zero-point energy, spin–orbit coupling or a Hubbard U."}, "structure": {"cell": {"a": 4.09, "c": 6.777}, "sites": [["Sr", "2a", 0, 0, 0], ["C", "4e", 0, 0, 0.4068]], "relaxed_in": "revPBE+D3", "starting_structure": "a calculated one from the Materials Project", "before_relaxation": {"space_group": "I4/mmm", "cell": {"a": 4.098, "c": 6.813}, "sites": [["Sr", "2a", 0, 0, 0], ["C", "4e", 0, 0, 0.4079]]}}, "values": {"volume_Å3_per_atom": 18.9, "density_g_per_cm3": 3.27, "formation_energy_eV_per_atom": -0.001, "band_gap_eV": 1.7, "least_direct_gap_eV": 2.5, "magnetic_order": "none"}, "notes_on_the_results": {"notes": ["Relaxed SrC₂: space group I4/mmm, 3 atoms in the primitive cell, 18.90 Å³ per atom, 3.27 g/cm³", "Neighbours: Sr has 10 C (2 at 2.76 and 8 at 2.96 Å). C has 1 C at 1.26 Å and 5 Sr (1 at 2.76 and 4 at 2.96 Å).", "Formation energy: −0.001 eV per atom, from fcc Sr (space group Fm-3m) and graphite (space group P6_3/mmc).", "Magnetism: no moments survive from a start with parallel spins.", "Band gap (revPBE+D3): 1.70 eV, indirect, from a point near k = (0.02, 0, 0.75) to the zone-boundary point k = (0.5, 0.5, 0). The least direct gap is 2.50 eV, at the zone-boundary point k = (0.5, 0.5, 0). Here k is in the reciprocal axes of the conventional cell."]}, "run_times": {"this_calculation": ["revPBE+D3 single point, 2 runs (3 atoms): 2 s (9×9×9 k-mesh) and 4 s (144 k-points, spin-polarised) on 4 vCPUs (Intel Xeon).", "revPBE+D3 relaxation (3 atoms, 144 k-points, 6 steps): 7 s on 4 vCPUs (Intel Xeon).", "revPBE+D3 single point with band energies, 3 runs (3 atoms, 144 k-points): from 1 s (bands at 12 k-points) to 3 s (bands at 102 k-points) on 4 vCPUs, summing to 6 s.", "s-dftd3, D3 dispersion energies at several volumes (3 atoms): 1 s on 4 vCPUs (AMD EPYC).", "Together these used 80 vCPU-seconds."]}}